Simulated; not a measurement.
{"series": "Core levels after adsorption of the compounds MCl4 on bare β-Si₃N₄(0001)", "what_changes": "the central atom M", "about": "These values are gathered from the members' own records, and the series may have further members that aren't given here. A pair of members is compared in the methods that have both. The methods disagree on it if two put it in opposite orders, each by more than any stated margin, and it's otherwise too close to tell if one is within that margin. Signs are counted likewise. A percentage is null where the mean size is within the margin. Agreement between methods doesn't show that they're right.", "quantities": [{"quantity": "shift of the named atom's line from the free molecule's, in eV", "methods_and_checks": ["Plane-wave PAW DFT in VASP 6.6.1, as the difference of total energies with and without a core hole, corrected on a surface for the hole's periodic images. Each functional takes the same structure, which r²SCAN+rVV10 in our DFT code relaxed, mostly from a learned potential's proposal. Each element's binding energies are tied to one measured line, so the functionals' agreement on their size shows little, and it's their changes between members that test them. The runs have a frozen core, and on our test molecules r²SCAN's 2p shifts of Al, Si, P and S were on average 6 to 7% larger than all-electron PySCF's, by up to 0.6 eV, and some metals' were off by as large a share or more. A small shift whose initial- and final-state parts nearly cancel can be off by a larger one. A member with unlike atoms of an element gives the sort that its note names. Unless the quantity names an element, that atom can be of another element from one member to the next, as the one that binds comes first. Outside metals each face has its own zero, its vacuum level, so a change of binding energy between faces includes that of their potentials, and spectra wouldn't show it as it stands. Members can differ in their site and coverage, and their own records have the known errors."], "members": [{"member": "SiCl4", "note": "2p3/2 of Si in SiCl4, bonded to 4 Cl, and to N of the surface; counted from free SiCl4's Si bonded to 4 Cl; its own record has a doubt; its sort is unchecked against measurements. Its energy was slow to settle, probably as electrons drifted into a level that the hole pulls down, so every functional's value may include some or all of that transfer.", "HSE06": -0.13, "PBEsol": -0.41}, {"member": "ZrCl4", "note": "3d5/2 of Zr in ZrCl4, bonded to 4 Cl, and to 3 N of the surface; counted from free ZrCl4's Zr bonded to 4 Cl; its own record has a doubt; its sort is unchecked against measurements. Its energy was slow to settle, probably as electrons drifted into a level that the hole pulls down, so every functional's value may include some or all of that transfer.", "r²SCAN": -1.78, "HSE06": -1.73, "PBEsol": -1.79}, {"member": "HfCl4", "note": "4f7/2 of Hf in HfCl4, bonded to 4 Cl, and to 3 N of the surface; counted from free HfCl4's Hf bonded to 4 Cl; its own record has a doubt; its sort is unchecked against measurements. Its energy was slow to settle, probably as electrons drifted into a level that the hole pulls down, so every functional's value may include some or all of that transfer.", "r²SCAN": -1.73, "HSE06": -1.72, "PBEsol": -1.75}]}, {"quantity": "Cl 2p3/2 binding energy from the clean face's vacuum level, in eV", "methods_and_checks": ["Plane-wave PAW DFT in VASP 6.6.1, as the difference of total energies with and without a core hole, corrected on a surface for the hole's periodic images. Each functional takes the same structure, which r²SCAN+rVV10 in our DFT code relaxed, mostly from a learned potential's proposal. Each element's binding energies are tied to one measured line, so the functionals' agreement on their size shows little, and it's their changes between members that test them. The runs have a frozen core, and on our test molecules r²SCAN's 2p shifts of Al, Si, P and S were on average 6 to 7% larger than all-electron PySCF's, by up to 0.6 eV, and some metals' were off by as large a share or more. A small shift whose initial- and final-state parts nearly cancel can be off by a larger one. A member with unlike atoms of an element gives the sort that its note names. Unless the quantity names an element, that atom can be of another element from one member to the next, as the one that binds comes first. Outside metals each face has its own zero, its vacuum level, so a change of binding energy between faces includes that of their potentials, and spectra wouldn't show it as it stands. Members can differ in their site and coverage, and their own records have the known errors."], "members": [{"member": "SiCl4", "note": "2p3/2 of Cl in SiCl4, bonded to Si, and to Si of the surface; the mean of 1 at 206.14 and 2 at 206.62 in r²SCAN; its sort is unchecked against measurements", "r²SCAN": 206.46, "HSE06": 206.45, "PBEsol": 206.39}, {"member": "ZrCl4", "note": "2p3/2 of Cl in ZrCl4, bonded to Zr, and to Si of the surface; its sort is unchecked against measurements", "r²SCAN": 205.36, "HSE06": 205.37, "PBEsol": 205.37}, {"member": "HfCl4", "note": "2p3/2 of Cl in HfCl4, bonded to Hf, and to Si of the surface; its own record has a doubt; its sort is unchecked against measurements", "r²SCAN": 205.33, "HSE06": 205.32, "PBEsol": 205.34}], "agreement": {"margin": 0.1, "all methods": {"on_each_member's_sign": {"agree": 3, "disagree": 0}, "on_each_pair's_order": {"agree": 2, "disagree": 0, "too_close_to_tell": 1}}, "HSE06 against r²SCAN": {"on_each_member's_sign": {"agree": 3, "disagree": 0}, "on_each_pair's_order": {"agree": 2, "disagree": 0, "too_close_to_tell": 1}, "mean_difference": -0.00333, "mean_absolute_difference_as_percent_of_the_mean_size": 0.0, "mean_absolute_difference_in_changes_between_members_as_percent_of_their_mean_size": 1.8}, "PBEsol against r²SCAN": {"on_each_member's_sign": {"agree": 3, "disagree": 0}, "on_each_pair's_order": {"agree": 2, "disagree": 0, "too_close_to_tell": 1}, "mean_difference": -0.0167, "mean_absolute_difference_as_percent_of_the_mean_size": 0.0, "mean_absolute_difference_in_changes_between_members_as_percent_of_their_mean_size": 7.1}}}, {"quantity": "shift from the substrate's own line, of a surface atom that the species has changed, in eV", "methods_and_checks": ["Plane-wave PAW DFT in VASP 6.6.1, as the difference of total energies with and without a core hole, corrected on a surface for the hole's periodic images. Each functional takes the same structure, which r²SCAN+rVV10 in our DFT code relaxed, mostly from a learned potential's proposal. Each element's binding energies are tied to one measured line, so the functionals' agreement on their size shows little, and it's their changes between members that test them. The runs have a frozen core, and on our test molecules r²SCAN's 2p shifts of Al, Si, P and S were on average 6 to 7% larger than all-electron PySCF's, by up to 0.6 eV, and some metals' were off by as large a share or more. A small shift whose initial- and final-state parts nearly cancel can be off by a larger one. A member with unlike atoms of an element gives the sort that its note names. Unless the quantity names an element, that atom can be of another element from one member to the next, as the one that binds comes first. Outside metals each face has its own zero, its vacuum level, so a change of binding energy between faces includes that of their potentials, and spectra wouldn't show it as it stands. Members can differ in their site and coverage, and their own records have the known errors."], "members": [{"member": "SiCl4", "note": "2p3/2 of surface Si bonded to 3 N, and to Cl of the species; the mean of 2 at 0.27 and 1 at 1.44 in r²SCAN; its sort is unchecked against measurements", "r²SCAN": 0.66, "HSE06": 0.74, "PBEsol": 0.62}, {"member": "ZrCl4", "note": "2p3/2 of surface Si bonded to 3 N, and to Cl of the species; its sort is unchecked against measurements", "r²SCAN": 0.77, "HSE06": 0.81, "PBEsol": 0.72}, {"member": "HfCl4", "note": "2p3/2 of surface Si bonded to 3 N, and to Cl of the species; its own record has a doubt; its sort is unchecked against measurements", "r²SCAN": 0.78, "HSE06": 0.82, "PBEsol": 0.74}], "agreement": {"margin": 0.1, "all methods": {"on_each_member's_sign": {"agree": 3, "disagree": 0}, "on_each_pair's_order": {"agree": 0, "disagree": 0, "too_close_to_tell": 3}}, "HSE06 against r²SCAN": {"on_each_member's_sign": {"agree": 3, "disagree": 0}, "on_each_pair's_order": {"agree": 0, "disagree": 0, "too_close_to_tell": 3}, "mean_difference": 0.0533, "mean_absolute_difference_as_percent_of_the_mean_size": 7.2, "mean_absolute_difference_in_changes_between_members_as_percent_of_their_mean_size": null}, "PBEsol against r²SCAN": {"on_each_member's_sign": {"agree": 3, "disagree": 0}, "on_each_pair's_order": {"agree": 1, "disagree": 0, "too_close_to_tell": 2}, "mean_difference": -0.0433, "mean_absolute_difference_as_percent_of_the_mean_size": 5.9, "mean_absolute_difference_in_changes_between_members_as_percent_of_their_mean_size": null}}}]}